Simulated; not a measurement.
{"formula": "Sr3NiIr2O9", "space_group": "P-3m1", "property": "Mössbauer parameters", "of": {"nucleus": "193Ir"}, "method": {"name": "r²SCAN", "program": "dft", "known_error": "These runs use the DFT code's usual PAW data, as the ground state did."}, "notes": ["The hyperfine field rests on the calculated magnetic order, leaves out its orbital and dipolar parts, which can be as large, and isn't given as a value. It has hardly been tested at this nucleus, and may be several times off.", "Spin–orbit coupling is left out, which can move the gradients at and beside Ir. In our tests it moved some heavy elements' by next to nothing, and Bi's in Bi₂Se₃ by over half.", "The gradients are those of the magnetic state, whose order, uneven filling of the orbitals or slight distortion can give a site a gradient or an asymmetry that the structure's symmetry forbids.", "The gradient at Ir depends on how its open d shell is filled, which spin–orbit coupling, left out here, can change. In our tests on four salts of Fe with nearly degenerate d orbitals, the splittings were mostly 1.6 to 3 times too large.", "The remaining notes are on the crystal's structure and ground state.", "The magnetic orders were compared without spin–orbit coupling, which is strong on Ir, and can change which is lowest.", "r²SCAN+U can choose the wrong magnetic order, or give one to a crystal that really has none."], "caution": "The crystal's structure or ground state is in some doubt; see the notes after the results.", "values": {"sites": {"Ir": {"isomer_shift_mm_per_s": -0.26, "quadrupole_splitting_mm_per_s": -0.3, "Vzz_1e21_V_per_m2": -1.97, "asymmetry": 0, "Vzz_axis": "along c", "contact_hyperfine_field_T": null}}}, "structure": {"cell": {"a": 5.575, "c": 6.844}, "sites": [["Sr", "1a", 0, 0, 0], ["Sr", "2d", "1/3", "2/3", 0.347], ["Ni", "1b", 0, 0, 0.5], ["Ir", "2d", "1/3", "2/3", 0.833], ["O", "3e", 0.5, 0, 0], ["O", "6i", 0.1704, 0.8296, 0.6721]], "relaxed_in": "r²SCAN+U (U = 2.4 eV on Ni)", "starting_structure": "a calculated one from the Alexandria database"}, "ground_state": {"method": "r²SCAN+U", "program": "dft", "energy_above_hull_meV_per_atom": 25, "magnetic_order": "ferromagnetic"}, "notes_on_the_results": {"notes": ["The parameters are for atoms at rest. Velocities are for the γ ray of 73 keV. They are calculated without the U, on the structure and in the magnetic order that r²SCAN+U gave. The splitting has the sign of eQVzz, for the ground level's tabulated quadrupole moment Q of +751 mb (Stone, IAEA, INDC(NDS)-0833, 2021).", "At Ir, a coarser mesh of k-points changes the quadrupole splitting by 0.02 mm/s.", "At Ir the calculation gives a contact hyperfine field of −31.5 T, counted as positive along the crystal's net spin moment.", "By Löwdin's projections in the DFT code, Ir's d orbitals hold 6.78 electrons, and dxy + dx²−y² − (dxz + dyz)/2 − dz² is −0.01, with z along the axis of Vzz. These counts move charge from anions to cations, so they compare only between sites with like neighbours, and to about 0.03 electron. A positive imbalance makes Vzz more positive, but uneven p orbitals, which aren't counted, often outweigh it.", "The isomer shift is against Ir metal, from the density at the nucleus by a straight line that is fitted to the measured shifts of 7 sites. So few sites make the known error itself unsure, and five of them are complex ions, which we calculated in salts of our own choice.", "The remaining notes are on the crystal's structure and ground state.", "The Ir ions lie on a symmetry axis and, by a rough count from the net moment, may have their d level partly filled, and no run started from a Jahn–Teller distortion that alternates from ion to ion. So r²SCAN+U could have missed a gap that needs such a distortion, or an order of the orbitals or charges.", "The electrons with a U may settle in several states, and this is the lowest that a search found in this cell.", "The crystal comes out as a metal with its U, which suits insulators: a U favours moments, and an order of charges or orbitals that would open a gap can be missed."]}, "run_times": {"this_property": ["r²SCAN single point with electric field gradients (15 atoms, 1,152 k-points, spin-polarised): 34 s on 16 vCPUs (Intel Xeon).", "r²SCAN single point with electric field gradients on a coarser k-mesh as a check (15 atoms, 486 k-points, spin-polarised): 1.9 min on 4 vCPUs (Intel Xeon).", "r²SCAN single point (15 atoms, 4×4×4 k-mesh, spin-polarised): 22 s on 4 vCPUs (AMD EPYC).", "r²SCAN single point, 2 runs (15 atoms, 486 k-points, spin-polarised): 22 to 27 s each on 16 vCPUs (AMD EPYC).", "Together these used 31 vCPU-minutes."]}}